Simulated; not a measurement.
{"material": "amorphous SiO₂/largely crystalline HfO₂ with an oxide layer of 75% Eu and 25% Rb", "family": "dipole layers between amorphous silica and largely crystalline hafnia", "design": {"dopant": "Rb", "codopant": "Eu", "share": 75}, "added_cations_1e14_per_cm2": {"Eu": 5.44, "Rb": 1.81}, "method": "Learned potentials made this structure. NEP89 quenched the two films, and PET-MAD relaxed them, and then, with every mass set to 25 u, melted the middle of the stack at 5000 K, held it at 3200 K for 4.5 ps, cooled it to 1400 K in 9 ps and then to 100 K, and relaxed it. r²SCAN in VASP at 420 eV (PAW, Γ point, dipole correction) then relaxed it for up to 12 steps, towards 0.12 eV/Å. Atoms tagged 0 stayed where the potentials put them, and those tagged 2 moved as one body. A threshold shift is the vacuum step of a blank, which is the same stack with a layer of HfO₂, less this stack's. The learned potential is poor for open 4f shells, so it melted Y in place of Eu, and only the DFT relaxation tells the two apart. There Eu is trivalent, with its 4f electrons held in the core, so their levels are left out of the gap. Our DFT code has no PAW file of Eu, Gd or Yb with 4f in the core, so VASP calculated these cells. The undoped ones are our DFT code's.", "check_against_measurements": "This method missed its check: for six elements, differences between mean shifts were 0.32 V off, where 0.25 was allowed and predicting no change gives 0.44. That supports a large change's direction, and not its size. The other quantities are unchecked. No measured shift was compared for Eu. No measured shift was compared for Rb.", "limits": "There is no silicon channel, gate metal or fixed charge, and the layer was put at the interface by hand. The potentials have no explicit long-range electrostatics. PET-MAD's energies favour large dipoles more than r²SCAN's do, so it probably exaggerates differences between layers. The slab's free faces can set its gap. The melt's height is fixed by an assumed volume for each oxide, which the added thickness mostly repeats.", "note": "This is one small glass. Its step scatters from glass to glass by 0.6 to 1.2 V, depending on the layer, so only the mean of many is a prediction. A state's shares are of its weight inside VASP's PAW spheres, and another division would give other shares.", "zero_of_the_shifts": "The blank only adds HfO₂ to HfO₂, which should shift nothing, yet its vacuum step lies 0.26 ± 0.05 V from that of the stack with no layer, for an unknown cause. So the zero of these shifts is unsure by about that much, and those from the blank were mostly more negative than the measured ones.", "threshold_shift_of_all_cells_V": {"mean": -0.809, "standard_error": 0.083, "cells": 127, "mean_from_the_stack_with_no_layer": -0.547}, "r2SCAN": {"vacuum_step_hafnia_less_silica_eV": -2.749, "slab_gap_eV": 2.995, "highest_filled_state_shares": {"O": 0.95, "Si": 0.01, "Hf": 0.0, "Eu": 0.04, "Rb": 0.0}, "lowest_empty_state_shares": {"O": 0.14, "Si": 0.0, "Hf": 0.86, "Eu": 0.0, "Rb": 0.0}, "threshold_shift_V": 0.958, "largest_force_left_eV_per_angstrom": 0.079, "dopants": {"Eu": {"effective_coordination_number": 5.45, "oxygen_bond_angstrom": 2.307, "share_of_its_oxygens_on_Si": 0.56, "share_of_its_oxygens_on_Hf": 0.4}, "Rb": {"effective_coordination_number": 6.45, "oxygen_bond_angstrom": 2.992, "share_of_its_oxygens_on_Si": 0.86, "share_of_its_oxygens_on_Hf": 0.14}}, "Si_O_Si_bridges": 42, "oxygens_on_one_Si": 12, "O_O_bonds": 0}, "structure_from_the_learned_potentials": {"cell_angstrom": [10.5, 10.5, 29.0], "elements": "O O Si O Si O Si O O O O Si O Si O O Si O O O O O O Si O O O O Si O O O Si Si Si O O Si O O Si O Si O O Si Si O O Si O Si Si O Si Si O O O O O O O O O O O Si O O Si Si Hf O O Hf O Hf Hf O O O O O O Hf O Hf O O O O O Hf Hf O Hf Hf O O Hf Hf O O Hf Hf Hf O O Hf O Hf O O O O O O Hf Hf O O O Hf O Hf O O O O O O O O O O O O Hf O O O Hf Hf Eu Rb Eu O Rb O O O O Eu O O Eu O O O Eu Eu", "tags": "111000110001001010101111110011110111101001001100010100001011100110110101222222112212222211212222122111211211212111222212121211211121111121121121111111111111111111", "positions_angstrom": [[7.026, 2.709, 10.278], [3.189, 5.739, 9.767], [0.54, 5.91, 10.632], [10.055, 2.446, 8.813], [4.059, 4.326, 5.863], [10.076, 6.903, 7.655], [3.233, 6.341, 11.248], [8.129, 0.625, 14.81], [9.13, 8.247, 5.776], [6.52, 6.773, 7.618], [8.006, 0.011, 5.708], [4.39, 9.048, 10.455], [5.602, 4.932, 5.797], [1.937, 6.441, 5.555], [1.049, 7.115, 9.604], [5.473, 0.71, 6.446], [4.265, 5.432, 13.822], [7.048, 4.171, 7.85], [7.442, 6.75, 12.419], [9.766, 10.467, 7.561], [9.133, 0.329, 10.03], [5.397, 8.173, 9.532], [3.259, 9.868, 9.575], [3.038, 0.994, 9.363], [5.029, 4.109, 9.449], [9.602, 6.322, 11.159], [3.003, 5.303, 5.017], [2.064, 6.485, 7.18], [8.932, 0.673, 11.596], [8.146, 3.07, 13.811], [2.293, 3.424, 9.025], [4.251, 5.53, 12.189], [3.913, 1.186, 6.29], [8.001, 6.549, 10.934], [6.656, 4.003, 9.449], [4.987, 9.987, 11.582], [1.676, 6.106, 11.858], [9.46, 9.825, 6.071], [7.291, 5.298, 10.209], [7.665, 1.368, 7.903], [1.809, 9.397, 5.813], [7.928, 7.75, 9.797], [6.841, 5.403, 6.795], [6.835, 9.361, 7.822], [7.45, 0.565, 12.087], [0.898, 2.878, 9.614], [6.793, 7.977, 8.677], [0.389, 10.054, 5.287], [3.007, 0.001, 5.58], [9.716, 2.809, 13.302], [3.948, 2.685, 5.571], [3.56, 4.408, 8.924], [1.074, 7.456, 8.016], [0.328, 6.162, 5.25], [9.141, 1.09, 8.577], [9.542, 6.713, 6.128], [10.422, 1.712, 14.288], [3.537, 4.511, 7.344], [4.067, 1.763, 10.274], [10.286, 4.276, 13.455], [0.461, 4.312, 10.331], [3.166, 1.264, 7.735], [1.465, 8.93, 7.375], [9.679, 2.152, 11.823], [3.492, 7.914, 11.265], [2.218, 7.992, 5.051], [9.726, 10.238, 12.747], [7.201, 1.99, 14.699], [8.254, 5.712, 6.015], [1.509, 1.368, 9.995], [6.946, 0.243, 6.952], [9.676, 0.229, 14.34], [9.845, 8.841, 23.546], [2.842, 2.344, 21.977], [8.09, 4.748, 23.972], [8.094, 0.934, 22.457], [9.84, 2.346, 21.974], [4.592, 0.934, 22.46], [4.838, 5.008, 18.794], [8.108, 1.62, 20.173], [2.842, 7.592, 21.96], [1.093, 9.986, 23.978], [1.106, 8.985, 20.274], [8.096, 9.99, 23.978], [9.844, 5.065, 22.158], [6.344, 8.843, 23.55], [6.342, 10.319, 22.168], [1.095, 6.18, 22.44], [1.324, 5.991, 16.517], [9.58, 4.139, 18.718], [4.59, 9.99, 23.983], [2.482, 8.773, 18.139], [9.848, 7.592, 21.958], [2.844, 3.597, 23.558], [6.343, 3.601, 23.553], [8.091, 2.304, 23.929], [3.063, 2.414, 19.719], [9.842, 3.598, 23.556], [9.845, 10.319, 22.162], [7.974, 9.088, 19.76], [4.444, 10.193, 18.103], [8.041, 5.437, 18.186], [4.595, 2.302, 23.934], [6.734, 4.019, 18.884], [6.371, 7.781, 19.931], [1.093, 0.933, 22.456], [9.984, 2.469, 19.758], [0.981, 6.443, 20.219], [1.093, 7.544, 23.916], [9.809, 7.885, 19.883], [1.094, 4.742, 23.974], [0.935, 5.354, 18.409], [4.533, 3.687, 20.373], [4.349, 2.973, 18.087], [6.343, 5.066, 22.152], [8.096, 7.55, 23.911], [6.338, 2.345, 21.973], [2.845, 5.062, 22.16], [2.823, 7.7, 19.874], [8.094, 6.183, 22.438], [4.594, 9.105, 16.551], [4.595, 4.746, 23.974], [8.136, 6.502, 20.275], [2.843, 8.841, 23.548], [1.132, 1.221, 20.3], [8.211, 10.349, 18.151], [1.089, 2.299, 23.93], [4.646, 6.477, 20.378], [2.915, 6.095, 18.624], [6.286, 0.66, 18.35], [6.345, 7.595, 21.959], [4.658, 8.863, 19.593], [4.584, 5.332, 16.832], [1.455, 3.578, 19.244], [9.786, 6.644, 18.262], [5.759, 5.117, 14.352], [4.597, 7.549, 23.911], [9.961, 1.125, 18.28], [6.15, 2.282, 19.763], [2.843, 10.317, 22.164], [8.155, 5.838, 16.295], [4.556, 1.053, 20.308], [4.594, 6.181, 22.439], [1.119, 10.298, 18.746], [3.454, 7.175, 16.548], [1.931, 9.99, 12.356], [9.58, 7.836, 16.242], [3.425, 6.763, 14.378], [6.222, 9.005, 13.868], [9.922, 6.773, 14.412], [5.738, 1.902, 13.996], [2.777, 0.883, 18.213], [6.926, 2.669, 16.126], [8.12, 5.469, 14.076], [3.28, 4.223, 14.349], [6.301, 6.563, 18.4], [4.892, 3.434, 15.804], [10.385, 9.688, 15.294], [7.837, 9.086, 16.809], [10.052, 9.13, 18.228], [1.245, 5.647, 14.244], [5.684, 1.625, 11.635]]}, "structure_after_r2SCAN": {"cell_angstrom": [10.5, 10.5, 29.0], "elements": "O O Si O Si O Si O O O O Si O Si O O Si O O O O O O Si O O O O Si O O O Si Si Si O O Si O O Si O Si O O Si Si O O Si O Si Si O Si Si O O O O O O O O O O O Si O O Si Si Hf O O Hf O Hf Hf O O O O O O Hf O Hf O O O O O Hf Hf O Hf Hf O O Hf Hf O O Hf Hf Hf O O Hf O Hf O O O O O O Hf Hf O O O Hf O Hf O O O O O O O O O O O O Hf O O O Hf Hf Eu Rb Eu O Rb O O O O Eu O O Eu O O O Eu Eu", "tags": "111000110001001010101111110011110111101001001100010100001011100110110101222222112212222211212222122111211211212111222212121211211121111121121121111111111111111111", "positions_angstrom": [[7.114, 2.737, 10.267], [3.267, 5.8, 9.703], [0.543, 5.904, 10.619], [10.055, 2.446, 8.813], [4.059, 4.326, 5.863], [10.076, 6.903, 7.655], [3.274, 6.37, 11.192], [8.356, 0.652, 14.841], [9.13, 8.247, 5.776], [6.52, 6.773, 7.618], [8.006, 0.011, 5.708], [4.417, 9.058, 10.462], [5.602, 4.932, 5.797], [1.937, 6.441, 5.555], [1.049, 7.105, 9.604], [5.473, 0.71, 6.446], [4.394, 5.434, 13.736], [7.048, 4.171, 7.85], [7.451, 6.854, 12.38], [9.766, 10.467, 7.561], [9.154, 0.3, 10.013], [5.42, 8.162, 9.562], [3.302, 9.873, 9.567], [3.046, 0.992, 9.353], [5.047, 4.064, 9.466], [9.605, 6.296, 11.186], [3.003, 5.303, 5.017], [2.064, 6.485, 7.18], [9.032, 0.654, 11.575], [8.283, 3.034, 13.729], [2.32, 3.446, 9.08], [4.306, 5.538, 12.112], [3.913, 1.186, 6.29], [8.017, 6.589, 10.903], [6.681, 4.021, 9.443], [5.04, 9.999, 11.584], [1.73, 6.079, 11.805], [9.46, 9.825, 6.071], [7.277, 5.331, 10.216], [7.665, 1.368, 7.903], [1.809, 9.397, 5.813], [7.971, 7.766, 9.758], [6.841, 5.403, 6.795], [6.835, 9.361, 7.822], [7.566, 0.58, 12.123], [0.902, 2.88, 9.606], [6.793, 7.977, 8.677], [0.389, 10.054, 5.287], [3.007, 0.001, 5.58], [9.853, 2.815, 13.218], [3.948, 2.685, 5.571], [3.59, 4.415, 8.92], [1.074, 7.456, 8.016], [0.328, 6.162, 5.25], [9.141, 1.09, 8.577], [9.542, 6.713, 6.128], [10.61, 1.754, 14.212], [3.537, 4.511, 7.344], [4.049, 1.746, 10.315], [10.404, 4.287, 13.372], [0.448, 4.31, 10.32], [3.166, 1.264, 7.735], [1.465, 8.93, 7.375], [9.809, 2.132, 11.754], [3.493, 7.949, 11.28], [2.218, 7.992, 5.051], [9.868, 10.245, 12.721], [7.397, 1.991, 14.698], [8.254, 5.712, 6.015], [1.516, 1.365, 9.975], [6.946, 0.243, 6.952], [9.879, 0.266, 14.299], [10.027, 8.999, 23.433], [3.024, 2.501, 21.864], [8.272, 4.905, 23.86], [8.276, 1.091, 22.345], [10.022, 2.504, 21.862], [4.774, 1.091, 22.348], [5.034, 5.13, 18.729], [8.293, 1.752, 20.078], [3.024, 7.749, 21.848], [1.275, 10.143, 23.865], [1.29, 9.118, 20.187], [8.278, 10.148, 23.866], [10.026, 5.222, 22.045], [6.526, 9.0, 23.437], [6.524, 10.476, 22.056], [1.277, 6.337, 22.328], [1.44, 6.149, 16.474], [9.777, 4.255, 18.633], [4.772, 10.147, 23.871], [2.662, 8.917, 18.067], [10.03, 7.75, 21.845], [3.026, 3.755, 23.446], [6.525, 3.758, 23.441], [8.273, 2.462, 23.817], [3.237, 2.534, 19.644], [10.024, 3.756, 23.444], [10.027, 10.476, 22.05], [8.15, 9.203, 19.67], [4.626, 10.351, 18.021], [8.225, 5.537, 18.13], [4.777, 2.46, 23.821], [6.917, 4.147, 18.836], [6.554, 7.91, 19.825], [1.275, 1.09, 22.344], [10.165, 2.579, 19.641], [1.169, 6.583, 20.135], [1.275, 7.701, 23.804], [9.982, 8.026, 19.795], [1.276, 4.899, 23.862], [1.111, 5.481, 18.356], [4.695, 3.824, 20.287], [4.62, 2.998, 18.073], [6.525, 5.223, 22.04], [8.278, 7.707, 23.799], [6.52, 2.502, 21.861], [3.027, 5.22, 22.048], [3.012, 7.841, 19.772], [8.276, 6.34, 22.326], [4.77, 9.303, 16.457], [4.777, 4.904, 23.862], [8.301, 6.638, 20.197], [3.025, 8.998, 23.436], [1.307, 1.352, 20.209], [8.394, 10.45, 18.046], [1.271, 2.456, 23.818], [4.838, 6.616, 20.285], [3.094, 6.225, 18.556], [6.479, 0.751, 18.287], [6.527, 7.753, 21.847], [4.851, 8.983, 19.47], [4.748, 5.376, 16.788], [1.649, 3.695, 19.137], [9.951, 6.749, 18.228], [5.885, 5.096, 14.252], [4.779, 7.706, 23.799], [10.146, 1.246, 18.185], [6.319, 2.4, 19.649], [3.025, 10.474, 22.052], [8.328, 5.892, 16.245], [4.733, 1.182, 20.228], [4.776, 6.339, 22.327], [1.3, 10.421, 18.662], [3.674, 7.302, 16.459], [2.157, 10.315, 12.408], [9.789, 7.879, 16.166], [3.606, 6.789, 14.302], [6.403, 9.085, 13.808], [10.038, 6.843, 14.28], [5.9, 1.838, 14.073], [2.951, 1.019, 18.154], [7.173, 2.74, 16.104], [8.244, 5.494, 13.957], [3.412, 4.232, 14.284], [6.482, 6.672, 18.313], [5.04, 3.405, 15.758], [10.649, 9.764, 15.251], [7.997, 9.147, 16.772], [10.226, 9.262, 18.17], [1.381, 5.697, 14.159], [5.753, 1.677, 11.648]]}, "run_times": ["melt and quench of 2 cells with the learned potential PET-MAD, 64 runs (162 atoms): 2,958 to 5,435 s each on 4 vCPUs (AMD EPYC, Intel Xeon).", "r²SCAN relaxation in VASP, 127 runs (162 atoms): 1,085 to 6,194 s each on 16 vCPUs (AMD EPYC, Intel Xeon).", "HSE06 single point in VASP, 4 runs (162 atoms): 1,265 to 1,934 s each on 16 vCPUs (AMD EPYC, Intel Xeon)."]}